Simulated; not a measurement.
{"formula": "NbNi2TeSe2", "space_group": "P2_1/m", "property": "plasma frequency and Fermi velocity", "method": {"name": "r²SCAN+rVV10", "program": "The DFT code and BoltzTraP2 26.3.1", "known_error": "In our tests on 28 metals, its plasma frequencies missed the measured ones by 13% in the median and were mostly too high, most of all in the magnets Fe and FeSn, at 1.7 and 2.6 times the measured."}, "notes": ["BoltzTraP2 interpolated the bands from 608 irreducible k-points. The sums over the Fermi surface are at 300 K, without spin–orbit coupling. The plasma frequency is Drude's, unscreened. All electrons are taken to have one mean free path λ, which isn't calculated. Correlations that make electrons heavier are left out."], "structure": {"cell": {"a": 7.343, "b": 3.685, "c": 9.777, "beta": 107.32}, "sites": [["Ni", "2e", 0.0419, 0.25, 0.4303], ["Ni", "2e", 0.5867, 0.25, 0.0882], ["Nb", "2e", 0.2144, 0.25, 0.7093], ["Te", "2e", 0.7183, 0.25, 0.5052], ["Se", "2e", 0.5631, 0.25, 0.841], ["Se", "2e", 0.9308, 0.25, 0.171]], "relaxed_in": "r²SCAN+rVV10", "starting_structure": "a calculated one from the Open Quantum Materials Database"}, "values": {"plasma_frequency_eV": 1.86, "rms_fermi_velocity_1e5_m_per_s": 2.46, "resistivity_times_mean_free_path_1e-16_ohm_m2": 38.3, "lowest_plasma_frequency_eV": 1.18, "highest_plasma_frequency_eV": 2.54, "resistivity_times_mean_free_path_along_best_axis_1e-16_ohm_m2": 21.2, "resistivity_times_mean_free_path_along_worst_axis_1e-16_ohm_m2": 88.1}, "ground_state": {"method": "r²SCAN+rVV10", "program": "dft", "energy_above_hull_meV_per_atom": 25, "magnetic_order": "none"}, "notes_on_the_results": {"notes": ["The plasma frequency is 2.54 eV along b, 1.58 at 21° from the normal to the bc plane and 1.18 at 9° from [10−1], with a root mean square of 1.86. On their own k-mesh, these sums have 0.46 states per eV and atom at the Fermi level.", "The resistivity times λ is 21.2 × 10⁻¹⁶ Ω m² along b, 50.2 at 22° from [101] and 88.1 at 5° from [10−1], with a harmonic mean of 38.3."]}, "run_times": {"this_property": ["r²SCAN+rVV10 single point with band energies, 5 runs (12 atoms, 168 k-points): from 14 s (bands at 234 k-points) to 36 s (bands at 320 k-points) on 16 vCPUs (AMD EPYC), summing to 2.1 min.", "BoltzTraP2, band interpolation and Boltzmann transport, 3 runs (12 atoms, 6 bands): from 3 s (95 irreducible k-points) to 4 s (608 irreducible k-points) on 4 vCPUs (AMD EPYC), summing to 11 s.", "Together these used 34 vCPU-minutes."]}}